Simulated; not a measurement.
{"formula": "Ag3SnSe2S2", "space_group": "C2", "property": "surface energy and work function", "of": {"face": "(2 0 -1)", "termination": "half a plane of Ag, with S at 0.72 Å beneath it as cut"}, "method": {"name": "r²SCAN+rVV10 on a slab", "program": "dft"}, "notes": ["The cut leaves half of one plane on each side, and a face that ends in a whole plane can have very different values.", "The cut breaks 7.9 Ag–S (2.48 to 2.50 Å) and 2.6 Ag–Se (2.61 Å) bonds per nm², for the two new faces together.", "The slab is bare and stoichiometric. A learned potential (PET-OMat) chose its cut and starting positions, from which r²SCAN+rVV10 relaxed it.", "The values leave out spin–orbit coupling."], "caution": "Some of these results are doubtful; see the notes after them.", "structure": {"cell": {"a": 13.087, "b": 5.824, "c": 5.854, "beta": 116.39}, "sites": [["Ag", "2a", 0, 0, 0], ["Ag", "4c", 0.2497, 0.0133, 0.7213], ["Sn", "2b", 0, 0.5169, 0.5], ["Se", "4c", 0.1281, 0.266, 0.8755], ["S", "4c", 0.1193, 0.7558, 0.3771]], "relaxed_in": "r²SCAN+rVV10", "starting_structure": "a calculated one from the Open Quantum Materials Database", "slab": {"atoms": 48, "thickness_A": 15.7, "surface_cell": {"a": 5.82, "b": 13.12, "gamma": 90.0}}}, "values": {"surface_energy_J_per_m2": null, "work_function_eV": null}, "ground_state": {"method": "r²SCAN+rVV10", "program": "dft", "energy_above_hull_meV_per_atom": 63, "magnetic_order": "none"}, "notes_on_the_results": {"notes": ["More than 3.5 Å below the face, neighbouring atoms move 0.5 Å against each other as the slab relaxes, so it may no longer be a piece of this crystal. So its figures are unreliable, and none is given as a value."], "on_the_method": {"known_error": "None applies, since it gives no value."}}, "run_times": {"this_property": ["The learned potential PET-OMat, first guess at the structure, which DFT may not use (8 atoms): 11 s on 4 vCPUs (AMD EPYC).", "The learned potential PET-OMat, screening and relaxations of candidate slabs, 3 runs (at most 112 atoms): from 67 s (1 face) to 7.2 min (15 faces) on 16 vCPUs (AMD EPYC), summing to 10 min.", "r²SCAN+rVV10 relaxation in a fixed cell, 7 runs (cell with vacuum): from 73 s (24 atoms, 49 k-points, 6 steps) to 4.3 min (48 atoms, 24 k-points, 7 steps) on 16 vCPUs (AMD EPYC), summing to 18 min.", "r²SCAN+rVV10 single point, 14 runs: from 22 s (8 atoms, 1,040 k-points) to 3.2 min (48 atoms, 40 k-points, cell with vacuum) on 16 vCPUs, summing to 22 min.", "Together these used 13 vCPU-hours.", "These runs were for 7 cuts of its faces together."]}}